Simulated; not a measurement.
{"formula": "Ti4Co4Si7", "space_group": "I4/mmm", "property": "Bader charges", "method": {"name": "r²SCAN, with Bader's analysis of the density", "program": "our DFT code", "known_error": "In our tests on over 100 crystals, our DFT code's and VASP's mean charges of an element differed by 0.01 e in the median, and by about 0.3 e at most, in perchlorates, where our DFT code's match a calculation with all the electrons."}, "notes": ["Sites are numbered by element in the order of the structure's list, and are given only where an element's atoms differ by 0.05 e or more.", "A Bader charge is not an oxidation state: in a salt it's usually smaller, and in an alloy it also counts how the atoms share the space.", "Our own script averages the atoms' charges, and gives any maximum of the density on a bond between two like atoms of a non-metal or metalloid to those atoms.", "Electrons between the atoms, as in an electride, count as an atom's unless the density has a maximum there."], "structure": {"cell": {"a": 12.427, "c": 4.882}, "sites": [["Ti", "8h", 0.3642, 0.3642, 0], ["Ti", "8i", 0.1935, 0, 0], ["Co", "16k", 0.1494, 0.6494, 0.25], ["Si", "4e", 0, 0, 0.2496], ["Si", "8h", 0.2072, 0.2072, 0], ["Si", "8i", 0.4054, 0, 0], ["Si", "8j", 0.2043, 0.5, 0]], "relaxed_in": "r²SCAN", "starting_structure": "a calculated one from the Materials Project"}, "values": {"mean_charges_e": {"Ti": 1.32, "Co": -0.79, "Si": -0.31}, "charges_of_unlike_sites_e": {"Si1": -1.39, "Si2": -0.42, "Si3": 0.27, "Si4": -0.22}, "mean_basin_volumes_Å3": {"Ti": 10.2, "Co": 12.1, "Si": 14.2}}, "ground_state": {"method": "r²SCAN", "program": "our DFT code", "energy_above_hull_meV_per_atom": 0, "magnetic_order": "none"}, "run_times": {"this_property": ["Our DFT code, r²SCAN single point with Bader charges (30 atoms, 320 k-points): 35 s on 16 vCPUs (AMD EPYC)."]}}